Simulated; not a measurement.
{"formula": "K2CuTaS4", "space_group": "Fddd", "property": "band gap", "method": {"name": "HSE06, without phonons or spin–orbit coupling, but for the values that name the coupling", "program": "dft", "known_error": "In our tests on nine compounds of Cu with an early transition metal, HSE06 was usually too wide, by 0.3 eV on average, and in two such oxides of Ag it was within 0.25."}, "notes": ["HSE06's band edges were sought on its k-mesh, at points where the ground state's bands lie at or near their edges, and where its own levels pointed to a narrower gap. So a place that symmetry doesn't fix is usually taken from those bands, and is only rough.", "The change that spin–orbit coupling makes to the gap is from HSE06 made self-consistent with it.", "Coordinates of k are in the reciprocal axes of the conventional cell."], "structure": {"origin_choice": 2, "cell": {"a": 5.527, "b": 12.98, "c": 22.885}, "sites": [["K", "16g", 0.125, 0.125, 0.446], ["Cu", "8a", 0.125, 0.125, 0.125], ["Ta", "8b", 0.125, 0.125, 0.625], ["S", "32h", 0.1176, 0.2734, 0.9313]], "relaxed_in": "r²SCAN+rVV10", "starting_structure": "a calculated one, made by putting other elements into a structure from the Materials Project or the Crystallography Open Database and relaxing it with the learned potential PET-OMat"}, "values": {"band_gap_eV": 3.4, "gap_type": "indirect", "valence_top_at": "near k = (0.47, 0, 0)", "conduction_bottom_at": "zone-boundary point k = (0, 0, 1)", "least_direct_gap_eV": 3.51, "least_direct_gap_at": "near k = (0.47, 0, 0)", "band_gap_with_spin_orbit_eV": 3.38, "least_direct_gap_with_spin_orbit_eV": 3.49}, "ground_state": {"method": "r²SCAN+rVV10", "program": "dft", "energy_above_hull_meV_per_atom": 0, "band_gap_eV": 2.58, "band_gap_with_spin_orbit_eV": 2.56, "magnetic_order": "none"}, "run_times": {"this_property": ["HSE06 single point with band energies, 2 runs (16 atoms): 19 s (30 k-points, bands at 5 k-points) and 24 s (12 k-points, bands at 2 k-points) on 16 vCPUs.", "HSE06+SOC single point with band energies (16 atoms, 12 k-points, bands at 2 k-points): 88 s on 32 vCPUs (Intel Xeon).", "Together these used 58 vCPU-minutes."]}}